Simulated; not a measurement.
{"formula": "NaAgOsBr6", "space_group": "P-31c", "property": "effective masses", "method": {"name": "r²SCAN+rVV10 without spin–orbit coupling or phonons, as the bare bands' conductivity masses, averaged over each edge's carriers at 300 K", "program": "The DFT code and BoltzTraP2 26.3.1"}, "notes": ["A carrier's mass is the harmonic mean over directions.", "The distance to the next band is the least at one k-point, among the states within 0.1 eV of the edge.", "The masses are averaged over magnetic domains.", "Spin–orbit coupling on its heavy atoms can change the masses markedly.", "The moments are held in their order, which a real crystal may have lost at 300 K. Another order, even of nearly the same energy, can halve or double a heavy mass.", "Coordinates of k are in the reciprocal axes of the conventional cell.", "The remaining notes are on the crystal's structure and ground state.", "Without a U, the gap in r²SCAN+rVV10 of a compound with moments on an open d shell can be several times too narrow.", "r²SCAN+rVV10 can choose the wrong magnetic order, or give one to a crystal that really has none."], "caution": "Some of these results are doubtful; see the notes after them.", "structure": {"cell": {"a": 6.862, "c": 11.853}, "sites": [["Na", "2c", "1/3", "2/3", 0.25], ["Ag", "2b", 0, 0, 0], ["Os", "2d", "2/3", "1/3", 0.25], ["Br", "12i", 0.0387, 0.3702, 0.6268]], "relaxed_in": "r²SCAN+rVV10", "starting_structure": "a calculated one from the Alexandria database"}, "values": {"electron_mass_mₑ": 7.5, "electron_masses_by_direction_mₑ": {"in the ab plane": 5.3, "along c": 48}, "electron_density_of_states_mass_mₑ": 8.6, "effective_density_of_conduction_states_at_300_K_per_cm3": 6.3e+20, "conduction_bottom_at": "near k = (0.22, 0.22, 0.28)", "distance_to_the_next_conduction_band_of_its_spin_eV": 0.01, "hole_mass_mₑ": 4.8, "hole_masses_by_direction_mₑ": {"in the ab plane": 3.6, "along c": 14}, "hole_density_of_states_mass_mₑ": 5.4, "effective_density_of_valence_states_at_300_K_per_cm3": 3.2e+20, "valence_top_at": "Γ", "distance_to_the_next_valence_band_of_its_spin_eV": 0.32}, "ground_state": {"method": "r²SCAN+rVV10", "program": "dft", "energy_above_hull_meV_per_atom": 45, "magnetic_order": "antiferromagnetic"}, "notes_on_the_results": {"notes": ["HSE06 puts the conduction bottom at M, so the electrons' masses may differ from these.", "The gap of these bands, 0.27 eV, is well under HSE06's, 1.26, so their edges may be other states than the real ones, or have other shapes.", "The remaining notes are on the crystal's structure and ground state.", "A distortion to a lower symmetry strains the crystal by up to 0.3% and shifts atoms by up to 0.02 Å, which is averaged out in the structure that is given.", "The ground state leaves out spin–orbit coupling, which is strong on Os, and can change or remove the moments, and with them the order and any gap."], "on_the_method": {"known_error": "We have no test on magnets or on bands as narrow as its electrons' and holes', whose masses depend strongly on the functional, and whose real carriers often hop as small polarons."}}, "run_times": {"this_property": ["r²SCAN+rVV10 single point with band energies, 6 runs (18 atoms, 96 k-points, spin-polarised): from 26 s (bands at 34 k-points) to 3.4 min (bands at 320 k-points) on 16 vCPUs, summing to 12 min.", "BoltzTraP2, band interpolation and Boltzmann transport (18 atoms, 8 bands, 367 irreducible k-points): 5 s on 4 vCPUs (AMD EPYC).", "Together these used 3.2 vCPU-hours."]}}